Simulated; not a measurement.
{"material": "amorphous Al₀.₆Si₀.₄O₁.₇ on monolayer MoS₂", "family": "amorphous insulators on monolayer channels", "design": {"channel": "MoS2", "host": "Al", "guest": "Si", "share": 0.4, "nitrogen": 0}, "what": "one periodic stack of amorphous Al₀.₆Si₀.₄O₁.₇ and monolayer MoS₂, with two interfaces", "formula": "Al30Mo12H8O89S24Si20", "method": "A stack is periodic, with one perfect trigonal prismatic sheet of 12 formula units between the two faces of a film of the insulator. The film was melted and quenched alone by the learned potential PET-MAD, with every mass set to 25 u, and four hydrogens on each face, which extra anions balance (two H₂O in an oxide). Restraints kept it within 21 Å, the anions apart, and each hydrogen on an anion near its face. That potential, with D3's dispersion, laid the sheet on the film and set the stack's height. Then r²SCAN+rVV10 relaxed its atoms for up to about eight steps at Γ, and r²SCAN at one other k-point lined up the sheet and the film's middle by the potentials at their atoms. The insulator's edges are medians over 6 cells of the glass alone, which PET-MAD quenched and r²SCAN relaxed. They are from PBE0 with 1/ε∞ of exact exchange, in one snapshot of PET-MAD's zero-point and 300 K vibrations. The sheet is cut from the 2H crystal, as r²SCAN+rVV10 relaxes that. Its edges are the free sheet's in HSE06, each moved as spin–orbit coupling moves r²SCAN's. The code is our DFT code, but for the crystal, the spin–orbit shifts and the glass's ε∞, which are VASP's.", "check_against_measurements": {"summary": "This method failed its check, against 20 barriers for holes by photoemission on MoS₂ and WS₂ of one or more layers. A change of insulator was 1.31 eV off (root mean square), where 0.5 was allowed and predicting no change gives 1.28. The values were 1.0 eV off, and the worst, one each of TiO₂ and ZnO, 2.5 eV. Three changes of channel on silica were 0.95 eV off, against 0.57. Six conduction edges by internal photoemission were from 0.4 eV too low to 1.4 eV too high. These figures are from before hydrogen was tethered to the anions in the melt. The channel's gap, which the barrier for electrons subtracts, is unchecked, as are the density, the permittivity and the bonds.", "properties": {}}, "caveats": ["The barriers rest on the dipoles of the film's faces, which the potential and the assumed amount of hydrogen set, and the standard errors leave that out. The potential feels no long-range field, and nothing keeps a film unpolarised. So a stack's barriers are for the film's middle, between faces whose own can differ by 2 eV. An insulator that is grown on a sheet may meet it quite differently, and its screening of the sheet's gap isn't included.", "A stack has a gap if r²SCAN gives it over 0.3 eV at its one k-point. The others are averaged in, and the mean is unsound if they are the majority.", "By our own rule, a cell is partly crystallised if its cations' strongest Bragg peak is over half a perfect crystal's. Glassy ones have 0.15 to 0.4 of it, and some lie between.", "The hybrid's gaps of these glasses can miss those of real films by about 2 eV either way. Silica's is 9.9 eV against a measured 8.9 (Afanas'ev and Stesmans, 2000).", "The quick quench leaves defects in some films, such as molecules of water, or silicon with under four anions."], "against_photoemission": "This very pair wasn't compared. In the check's Al₂O₃ on monolayer MoS₂, the insulator's conduction edge over the channel's valence edge is 0.31 eV above one group's measured value, and the barrier for holes is 0.61 eV below one group's measured value. In the check's Al₂O₃ on multilayer MoS₂, the barrier for holes is within 0.1 eV of the median of 2 series of measurements (whose values span 0.0 eV). In the check's Al₀.₇₁Hf₀.₂₉O₁.₆₅ on multilayer MoS₂, the barrier for holes is 0.25 eV below one group's measured value. This design may miss by another amount.", "this_stack": {"electron_barrier_ev": 3.01, "hole_barrier_ev": 3.038, "r2scan_gap_at_one_k_point_ev": 2.106}, "mean_of_all_stacks": {"electron_barrier_ev": 2.426, "hole_barrier_ev": 3.625, "percent_with_a_gap": 100.0}, "partly_crystallised": false, "strongest_bragg_peak_of_the_cations": 0.175, "closest_pair_across_without_hydrogen": {"atoms": "S–O", "angstrom": 2.97}, "hydrogens_on_no_anion": 0, "oxygens_with_two_or_more_hydrogens": 1, "silicons_with_under_four_anions": 0, "quench_ps": 14.1, "structure_from_learned_potential": {"lattice_angstrom": [[11.0, 0.0, 0.0], [-5.5, 9.526, 0.0], [0.0, 0.0, 25.735]], "sites_fractional": [["Mo", 0.1854, 0.6649, 0.0596], ["S", 0.8511, 0.3317, 0.0002], ["S", 0.8522, 0.3329, 0.1213], ["Mo", 0.3515, 0.9995, 0.0605], ["S", 0.0173, 0.6658, 0.0001], ["S", 0.0194, 0.6643, 0.1201], ["Mo", 0.1845, 0.1662, 0.0611], ["S", 0.852, 0.8356, 0.0024], ["S", 0.8503, 0.8308, 0.1217], ["Mo", 0.3505, 0.4974, 0.0594], ["S", 0.0176, 0.1649, 0.0009], ["S", 0.0196, 0.1684, 0.1219], ["Mo", 0.5191, 0.8321, 0.0601], ["S", 0.1836, 0.4976, 0.9991], ["S", 0.1861, 0.4996, 0.1201], ["Mo", 0.5166, 0.3318, 0.061], ["S", 0.1836, 0.999, 0.0007], ["S", 0.1853, 0.9995, 0.1215], ["Mo", 0.6835, 0.6644, 0.0608], ["S", 0.3505, 0.3301, 0.9998], ["S", 0.351, 0.3337, 0.1211], ["Mo", 0.8523, 0.0007, 0.0623], ["S", 0.5187, 0.6655, 0.9994], ["S", 0.5154, 0.6628, 0.1198], ["Mo", 0.685, 0.1655, 0.061], ["S", 0.3524, 0.8336, 0.9996], ["S", 0.3522, 0.8321, 0.1201], ["Mo", 0.8505, 0.4978, 0.0607], ["S", 0.5187, 0.1667, 0.0008], ["S", 0.5174, 0.1659, 0.1213], ["Mo", 0.0185, 0.8326, 0.0612], ["S", 0.6836, 0.4977, 0.0007], ["S", 0.6836, 0.4983, 0.1212], ["Mo", 0.0184, 0.3323, 0.0605], ["S", 0.6884, 1.0, 0.0012], ["S", 0.6833, 0.9986, 0.1216], ["Si", 0.8865, 0.1818, 0.3214], ["O", 0.7282, 0.7741, 0.5508], ["O", 0.8499, 0.6987, 0.3189], ["Si", 0.6694, 0.0529, 0.8561], ["Al", 0.2573, 0.7981, 0.2976], ["O", 0.6713, 0.6579, 0.8145], ["O", 0.6605, 0.9121, 0.8346], ["O", 0.9585, 0.66, 0.404], ["O", 0.7745, 0.1671, 0.4893], ["Al", 0.2291, 0.437, 0.8287], ["O", 0.2594, 0.5132, 0.3689], ["O", 0.3579, 0.6091, 0.6919], ["O", 0.1651, 0.734, 0.5153], ["Al", 0.486, 0.6576, 0.2709], ["O", 0.1996, 0.0705, 0.6145], ["Si", 0.5861, 0.3549, 0.5628], ["Al", 0.6365, 0.7587, 0.4009], ["O", 0.5169, 0.5032, 0.7398], ["O", 0.2625, 0.1272, 0.3447], ["Al", 0.7719, 0.6473, 0.2549], ["Al", 0.9147, 0.2044, 0.5303], ["O", 0.5441, 0.9872, 0.5531], ["O", 0.4248, 0.0908, 0.735], ["O", 0.3179, 0.6723, 0.2921], ["Si", 0.8436, 0.9183, 0.5792], ["O", 0.3504, 0.8368, 0.3637], ["O", 0.7989, 0.1946, 0.3752], ["O", 0.9793, 0.8534, 0.8049], ["O", 0.1847, 0.7536, 0.2284], ["O", 0.505, 0.2925, 0.8029], ["O", 0.4001, 0.8339, 0.754], ["Si", 0.2983, 0.1357, 0.5624], ["Al", 0.1617, 0.0494, 0.3995], ["O", 0.2563, 0.9678, 0.4254], ["O", 0.048, 0.2999, 0.3193], ["O", 0.4522, 0.4367, 0.3663], ["Si", 0.4548, 0.777, 0.7075], ["O", 0.2063, 0.5977, 0.5929], ["Si", 0.1195, 0.6686, 0.5726], ["O", 0.0074, 0.8511, 0.4747], ["Al", 0.89, 0.8851, 0.3187], ["Si", 0.9182, 0.7777, 0.4243], ["O", 0.5652, 0.0223, 0.9049], ["O", 0.7986, 0.1711, 0.7], ["O", 0.1097, 0.492, 0.8483], ["O", 0.4415, 0.2436, 0.5916], ["Al", 0.1775, 0.8809, 0.4875], ["Si", 0.6126, 0.6392, 0.5833], ["O", 0.5481, 0.0459, 0.4426], ["Al", 0.0237, 0.6004, 0.2427], ["O", 0.2064, 0.3637, 0.7589], ["Si", 0.1118, 0.1969, 0.7825], ["O", 0.5154, 0.1409, 0.3492], ["O", 0.7054, 0.3809, 0.6048], ["Si", 0.3013, 0.7419, 0.8022], ["O", 0.8356, 0.7798, 0.7201], ["Al", 0.5455, 0.4727, 0.8097], ["O", 0.8357, 0.8347, 0.2502], ["O", 0.865, 0.26, 0.5909], ["O", 0.5576, 0.736, 0.3348], ["Si", 0.8379, 0.3249, 0.7189], ["Al", 0.1955, 0.2262, 0.6371], ["O", 0.5799, 0.4985, 0.5523], ["O", 0.9479, 0.3898, 0.7663], ["Al", 0.4157, 0.9967, 0.398], ["O", 0.9571, 0.5351, 0.5707], ["O", 0.4614, 0.2686, 0.2763], ["O", 0.1095, 0.9404, 0.7087], ["O", 0.3123, 0.8414, 0.8489], ["O", 0.0721, 0.316, 0.5015], ["Si", 0.8621, 0.4069, 0.6081], ["O", 0.0609, 0.6541, 0.3123], ["O", 0.488, 0.686, 0.5862], ["O", 0.8369, 0.6921, 0.9009], ["O", 0.3214, 0.9759, 0.2824], ["O", 0.788, 0.2158, 0.2828], ["Al", 0.8603, 0.6969, 0.8338], ["O", 0.0257, 0.1747, 0.6448], ["Al", 0.4173, 0.0059, 0.874], ["O", 0.0689, 0.4667, 0.2458], ["O", 0.743, 0.9619, 0.617], ["O", 0.5759, 0.1016, 0.8158], ["O", 0.9846, 0.0633, 0.7531], ["O", 0.9027, 0.4313, 0.6695], ["Al", 0.7066, 0.2593, 0.3336], ["Si", 0.5541, 0.1949, 0.7702], ["Al", 0.1904, 0.4629, 0.3005], ["O", 0.9917, 0.9089, 0.3776], ["Si", 0.0178, 0.5232, 0.8064], ["Si", 0.9691, 0.9044, 0.7478], ["O", 0.7523, 0.7048, 0.419], ["O", 0.6326, 0.4552, 0.8757], ["Al", 0.7252, 0.0803, 0.4293], ["Al", 0.4579, 0.416, 0.2982], ["Si", 0.1836, 0.2709, 0.4849], ["O", 0.3404, 0.467, 0.2727], ["Al", 0.3284, 0.5761, 0.622], ["O", 0.5965, 0.2755, 0.5124], ["O", 0.7195, 0.9302, 0.4149], ["O", 0.5933, 0.567, 0.2648], ["O", 0.7949, 0.4423, 0.3391], ["O", 0.3805, 0.6445, 0.816], ["Al", 0.083, 0.8962, 0.6379], ["O", 0.8992, 0.5619, 0.823], ["O", 0.5732, 0.7888, 0.2248], ["Al", 0.8579, 0.1374, 0.6432], ["O", 0.2884, 0.2389, 0.6962], ["Al", 0.5579, 0.882, 0.597], ["O", 0.9278, 0.8733, 0.6165], ["Al", 0.5769, 0.7523, 0.8049], ["O", 0.147, 0.6582, 0.7765], ["Al", 0.3446, 0.4259, 0.7079], ["Al", 0.3448, 0.2268, 0.8427], ["O", 0.823, 0.183, 0.8656], ["Si", 0.3702, 0.4855, 0.4052], ["O", 0.8657, 0.5803, 0.2264], ["O", 0.0953, 0.2442, 0.8397], ["Al", 0.6588, 0.6656, 0.7086], ["Al", 0.2729, 0.0943, 0.7283], ["O", 0.4793, 0.865, 0.6566], ["O", 0.1325, 0.1481, 0.4428], ["O", 0.3524, 0.1146, 0.8854], ["O", 0.6912, 0.31, 0.7405], ["Si", 0.3829, 0.1269, 0.3094], ["O", 0.5923, 0.7765, 0.7347], ["O", 0.9195, 0.0507, 0.542], ["O", 0.2254, 0.1378, 0.7903], ["O", 0.1293, 0.7814, 0.6152], ["O", 0.6383, 0.6252, 0.6438], ["O", 0.376, 0.4047, 0.8432], ["O", 0.3052, 0.4114, 0.6363], ["O", 0.2382, 0.233, 0.539], ["Al", 0.3894, 0.7008, 0.3613], ["O", 0.872, 0.0303, 0.3173], ["Si", 0.9131, 0.6036, 0.3459], ["O", 0.4604, 0.6559, 0.4222], ["O", 0.2953, 0.0225, 0.525], ["O", 0.3197, 0.4041, 0.4586], ["Al", 0.5947, 0.1164, 0.508], ["H", 0.1934, 0.8322, 0.209], ["H", 0.5435, 0.8553, 0.2172], ["H", 0.7701, 0.8623, 0.2362], ["H", 0.9866, 0.3731, 0.2458], ["H", 0.9147, 0.1961, 0.8557], ["H", 0.828, 0.7648, 0.9181], ["H", 0.7009, 0.5455, 0.8948], ["H", 0.6818, 0.4031, 0.8731]]}, "structure_after_r2scan": {"lattice_angstrom": [[11.0, 0.0, 0.0], [-5.5, 9.526, 0.0], [0.0, 0.0, 25.735]], "sites_fractional": [["Mo", 0.2032, 0.6468, 0.0619], ["S", 0.8688, 0.3135, 0.0017], ["S", 0.869, 0.3136, 0.1234], ["Mo", 0.3695, 0.9805, 0.0626], ["S", 0.0353, 0.6473, 0.0019], ["S", 0.036, 0.6436, 0.1227], ["Mo", 0.2021, 0.1468, 0.0631], ["S", 0.8707, 0.8171, 0.0041], ["S", 0.868, 0.8124, 0.1239], ["Mo", 0.369, 0.4798, 0.0616], ["S", 0.0355, 0.1467, 0.0024], ["S", 0.0369, 0.1493, 0.1241], ["Mo", 0.5369, 0.8139, 0.062], ["S", 0.2019, 0.4798, 0.001], ["S", 0.2041, 0.4811, 0.1227], ["Mo", 0.5346, 0.3133, 0.0626], ["S", 0.2012, 0.9793, 0.0025], ["S", 0.2035, 0.9802, 0.1239], ["Mo", 0.702, 0.6463, 0.0624], ["S", 0.3676, 0.3117, 0.0015], ["S", 0.369, 0.3148, 0.1233], ["Mo", 0.8696, 0.982, 0.064], ["S", 0.5368, 0.6471, 0.0009], ["S", 0.5347, 0.6454, 0.1222], ["Mo", 0.7023, 0.1473, 0.0626], ["S", 0.3698, 0.8143, 0.0014], ["S", 0.3706, 0.8134, 0.1225], ["Mo", 0.8683, 0.4794, 0.0625], ["S", 0.5358, 0.1482, 0.0023], ["S", 0.5355, 0.1471, 0.1235], ["Mo", 0.0361, 0.8131, 0.0636], ["S", 0.7019, 0.4795, 0.002], ["S", 0.7007, 0.479, 0.123], ["Mo", 0.0361, 0.3143, 0.0625], ["S", 0.7051, 0.9816, 0.0022], ["S", 0.7012, 0.9808, 0.1235], ["Si", 0.8809, 0.1898, 0.3206], ["O", 0.7243, 0.7758, 0.5504], ["O", 0.8465, 0.7073, 0.3179], ["Si", 0.6658, 0.0547, 0.8558], ["Al", 0.2536, 0.8068, 0.2969], ["O", 0.6683, 0.6602, 0.814], ["O", 0.6596, 0.9163, 0.833], ["O", 0.9547, 0.666, 0.4024], ["O", 0.77, 0.171, 0.4889], ["Al", 0.2256, 0.4396, 0.8284], ["O", 0.2533, 0.5189, 0.3683], ["O", 0.3547, 0.6122, 0.6921], ["O", 0.159, 0.7365, 0.5145], ["Al", 0.4803, 0.6653, 0.2703], ["O", 0.1935, 0.0752, 0.614], ["Si", 0.5805, 0.3572, 0.5626], ["Al", 0.6304, 0.7644, 0.4001], ["O", 0.5129, 0.5053, 0.7399], ["O", 0.2578, 0.1349, 0.3447], ["Al", 0.7682, 0.658, 0.2539], ["Al", 0.9098, 0.2075, 0.53], ["O", 0.5396, 0.9903, 0.5527], ["O", 0.4211, 0.0943, 0.735], ["O", 0.3115, 0.6789, 0.2921], ["Si", 0.8385, 0.9213, 0.5786], ["O", 0.3461, 0.8446, 0.3633], ["O", 0.7949, 0.2033, 0.375], ["O", 0.9768, 0.858, 0.8045], ["O", 0.1849, 0.767, 0.2277], ["O", 0.4994, 0.2944, 0.8034], ["O", 0.3998, 0.8382, 0.7542], ["Si", 0.2927, 0.1392, 0.5619], ["Al", 0.157, 0.0555, 0.3992], ["O", 0.2511, 0.9738, 0.4254], ["O", 0.0412, 0.3109, 0.3174], ["O", 0.4476, 0.4437, 0.3655], ["Si", 0.4526, 0.7802, 0.7075], ["O", 0.2042, 0.6043, 0.5929], ["Si", 0.1146, 0.6718, 0.572], ["O", 0.0007, 0.8534, 0.4745], ["Al", 0.8861, 0.8935, 0.3187], ["Si", 0.9133, 0.7824, 0.4233], ["O", 0.5605, 0.0192, 0.9045], ["O", 0.7919, 0.1723, 0.6997], ["O", 0.1075, 0.4966, 0.8471], ["O", 0.4364, 0.2453, 0.5913], ["Al", 0.171, 0.884, 0.487], ["Si", 0.608, 0.6418, 0.5833], ["O", 0.5437, 0.0519, 0.4421], ["Al", 0.0228, 0.6129, 0.2394], ["O", 0.2025, 0.3665, 0.7587], ["Si", 0.1073, 0.1998, 0.7823], ["O", 0.5106, 0.1489, 0.3496], ["O", 0.7003, 0.3838, 0.6044], ["Si", 0.2988, 0.7435, 0.8017], ["O", 0.8318, 0.7818, 0.7199], ["Al", 0.5409, 0.4749, 0.8104], ["O", 0.831, 0.8451, 0.2505], ["O", 0.8588, 0.2618, 0.5907], ["O", 0.5508, 0.7428, 0.3344], ["Si", 0.833, 0.3265, 0.719], ["Al", 0.1899, 0.2301, 0.6379], ["O", 0.5741, 0.5006, 0.5522], ["O", 0.9463, 0.3912, 0.7653], ["Al", 0.4107, 0.0036, 0.3978], ["O", 0.9531, 0.5364, 0.5705], ["O", 0.4576, 0.2769, 0.2762], ["O", 0.1056, 0.9445, 0.7082], ["O", 0.3076, 0.842, 0.8484], ["O", 0.0679, 0.3209, 0.502], ["Si", 0.8566, 0.4088, 0.608], ["O", 0.0569, 0.6624, 0.3101], ["O", 0.4841, 0.6891, 0.5863], ["O", 0.8362, 0.6912, 0.8993], ["O", 0.3179, 0.9848, 0.2826], ["O", 0.7778, 0.2181, 0.2824], ["Al", 0.8579, 0.6993, 0.8322], ["O", 0.0199, 0.1781, 0.6444], ["Al", 0.4141, 0.0065, 0.8735], ["O", 0.0685, 0.4791, 0.2431], ["O", 0.7378, 0.9647, 0.6163], ["O", 0.5695, 0.1031, 0.8164], ["O", 0.9802, 0.0666, 0.7524], ["O", 0.8962, 0.4331, 0.6694], ["Al", 0.7009, 0.2661, 0.333], ["Si", 0.5497, 0.1978, 0.7708], ["Al", 0.1855, 0.4723, 0.299], ["O", 0.9882, 0.9149, 0.3771], ["Si", 0.0158, 0.5263, 0.8046], ["Si", 0.9651, 0.9077, 0.7474], ["O", 0.7475, 0.7112, 0.4177], ["O", 0.6262, 0.4599, 0.8765], ["Al", 0.7208, 0.0869, 0.4283], ["Al", 0.4546, 0.425, 0.2974], ["Si", 0.179, 0.276, 0.4844], ["O", 0.3358, 0.4746, 0.2721], ["Al", 0.3242, 0.5799, 0.6222], ["O", 0.5916, 0.2784, 0.5121], ["O", 0.7135, 0.9358, 0.4146], ["O", 0.5897, 0.5764, 0.2645], ["O", 0.7902, 0.4493, 0.3371], ["O", 0.3787, 0.6471, 0.8153], ["Al", 0.0785, 0.9008, 0.6375], ["O", 0.8978, 0.5664, 0.8199], ["O", 0.5632, 0.7945, 0.2237], ["Al", 0.8519, 0.1394, 0.643], ["O", 0.2839, 0.2419, 0.6963], ["Al", 0.5527, 0.8848, 0.5966], ["O", 0.9232, 0.8781, 0.6164], ["Al", 0.5747, 0.7554, 0.8045], ["O", 0.1462, 0.66, 0.7743], ["Al", 0.3411, 0.4293, 0.708], ["Al", 0.3387, 0.2278, 0.8432], ["O", 0.818, 0.1875, 0.8646], ["Si", 0.3645, 0.4915, 0.4043], ["O", 0.8644, 0.5947, 0.2247], ["O", 0.0907, 0.2468, 0.8394], ["Al", 0.655, 0.6668, 0.7086], ["Al", 0.2692, 0.0976, 0.7283], ["O", 0.4752, 0.8675, 0.6564], ["O", 0.1248, 0.1524, 0.4425], ["O", 0.3498, 0.1159, 0.8852], ["O", 0.6881, 0.313, 0.7416], ["Si", 0.3788, 0.1357, 0.3095], ["O", 0.5899, 0.7789, 0.7341], ["O", 0.9138, 0.0532, 0.5411], ["O", 0.2208, 0.1404, 0.7901], ["O", 0.1225, 0.7847, 0.6141], ["O", 0.6339, 0.6274, 0.6436], ["O", 0.3704, 0.4057, 0.8432], ["O", 0.2993, 0.4146, 0.6364], ["O", 0.2358, 0.238, 0.5378], ["Al", 0.3824, 0.7066, 0.361], ["O", 0.8703, 0.0398, 0.3178], ["Si", 0.9093, 0.6105, 0.3439], ["O", 0.4544, 0.6614, 0.4217], ["O", 0.2884, 0.0243, 0.5251], ["O", 0.3144, 0.4089, 0.4577], ["Al", 0.5903, 0.1197, 0.5076], ["H", 0.2001, 0.8471, 0.2075], ["H", 0.5326, 0.8599, 0.2152], ["H", 0.7683, 0.8752, 0.2357], ["H", 0.9879, 0.385, 0.2407], ["H", 0.9102, 0.2001, 0.8558], ["H", 0.8348, 0.7654, 0.9184], ["H", 0.7011, 0.5491, 0.8947], ["H", 0.656, 0.3912, 0.8794]]}, "definitions": "The barrier for holes is the channel's valence edge less the insulator's, and that for electrons is the insulator's conduction edge less the channel's. By our own rule, the glass's valence edge passes over one filled level for every 20 anions, which in oxides usually puts it 0.2 to 0.7 eV under the highest, and with nitrogen can put it further. Its conduction edge passes over up to as many empty levels that are spread over fewer than ten atoms.", "run_times": ["r²SCAN and HSE06 on the channel in our DFT code, 2 runs (3 to 12 atoms): 8 to 30 s each on 16 vCPUs (AMD EPYC, Intel Xeon).", "melt, quench and vibrations of the glass with PET-MAD, 6 runs (116 atoms): 2,317 to 2,415 s each on 4 vCPUs (AMD EPYC).", "r²SCAN relaxation of the glass in our DFT code, 6 runs (116 atoms): 118 to 211 s each on 16 vCPUs (AMD EPYC, Intel Xeon).", "levels of the glass in our DFT code, once with HSE06 and twice with dielectric-dependent PBE0, 6 runs (116 atoms): 167 to 314 s each on 16 vCPUs (AMD EPYC, Intel Xeon).", "melt and quench of the film with PET-MAD, 16 runs (147 atoms): 955 to 2,383 s each on 4 vCPUs (AMD EPYC, Intel Xeon).", "relaxation of the sheet on the film with PET-MAD and D3, 16 runs (183 atoms): 192 to 834 s each on 4 vCPUs (AMD EPYC, Intel Xeon).", "r²SCAN+rVV10 relaxation of the stack in our DFT code, 16 runs (183 atoms): 45 to 253 s each on 16 vCPUs (AMD EPYC, Intel Xeon)."]}